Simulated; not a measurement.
{"material": "amorphous B₀.₉Si₀.₁O₀.₃₄N₀.₈ on 4H-SiC", "family": "amorphous insulators on GaN and silicon carbide", "design": {"channel": "4H-SiC", "host": "B", "guest": "Si", "share": 0.1, "nitrogen": 0.7}, "what": "one cell of amorphous B₀.₉Si₀.₁O₀.₃₄N₀.₈", "formula": "B61N55O23Si7", "method": "Quenched from the melt with the learned potential PET-MAD, which also gave the vibrations, and relaxed with its cell in r²SCAN (our DFT code). The gap with vibrations is from one snapshot, so its difference from the gap at rest is noisy. A gap is at Γ. It passes over one filled level for every 20 anions, and up to as many empty ones that are spread over fewer than ten atoms. The optical permittivity is from r²SCAN in VASP.", "check_against_measurements": {"summary": "Barriers for holes were compared with 18 photoemission values from three groups, mostly of simple oxides on GaN. A change of insulator within one group's values was 0.63 eV off, against 1.03 eV for predicting no change, but among the metal oxides alone it was hardly better than predicting no change. Barriers for electrons failed the same check (1.6 eV off, no better than no change), and oxynitrides, the interface's own dipole and the other properties are unchecked.", "properties": {"barrier for holes": {"bar": "missed, with an error in a change of 0.63 eV, where 0.5 was allowed and predicting no change gives 1.03", "least_change_taken_as_resolved": "0.65 eV"}}, "failed": {"barrier for electrons": "an error in a change of 1.63 eV, against a bar of 0.50 and 1.60 for predicting no change"}}, "known_limit": "Against 12 measured cases on GaN and SiC, ten of this method's conduction edges were within about 0.8 eV, as often high as low. MgO's was about 3 eV too low, and that of an oxide of Al and Ti 1.5 eV too high. So a change in the barrier for electrons between insulators was no better than predicting none.", "caveats": ["By our own rule, a cell is partly crystallised if its cations' strongest Bragg peak is over half a perfect crystal's. Glassy ones have 0.15 to 0.4 of it, and some lie between.", "The hybrid's gaps of these glasses can miss those of real films by about 2 eV either way. Silica's is 9.9 eV against a measured 8.9 (Afanas'ev and Stesmans, 2000), and MgO's barriers on GaN are 2.3 eV for holes and 0.1 for electrons, against a measured 1.2 and 2.8 (Supardan and colleagues, 2019)."], "quench_ps": 14.4, "partly_crystallised": false, "density_g_cm3": 1.937, "optical_permittivity_zz": 2.996, "gap_ev": {"r2scan": 3.984, "hse06": 4.829, "dielectric_dependent_pbe0": 6.35, "dielectric_dependent_pbe0_with_vibrations": 6.226}, "cations": {"B": {"anions_around": 2.934, "median_bond_angstrom": 1.443}, "Si": {"anions_around": 4.0, "median_bond_angstrom": 1.688}}, "largest_force_left_ev_angstrom": 0.026, "structure_from_learned_potential": {"lattice_angstrom": [[11.903, 0.0, 0.0], [0.0, 11.903, 0.0], [0.0, 0.0, 11.903]], "sites_fractional": [["N", 0.0701, 0.9769, 0.5364], ["N", 0.3239, 0.0935, 0.0169], ["B", 0.1517, 0.146, 0.3869], ["N", 0.855, 0.7322, 0.3042], ["O", 0.4768, 0.7506, 0.143], ["N", 0.0671, 0.9491, 0.8865], ["B", 0.0382, 0.9158, 0.6367], ["B", 0.5368, 0.034, 0.4693], ["B", 0.792, 0.5584, 0.7369], ["B", 0.6539, 0.8927, 0.3954], ["B", 0.1608, 0.4479, 0.6562], ["O", 0.097, 0.1143, 0.7619], ["O", 0.5332, 0.4194, 0.7132], ["O", 0.663, 0.5886, 0.401], ["Si", 0.4236, 0.384, 0.3787], ["B", 0.9989, 0.0133, 0.4451], ["N", 0.0791, 0.5352, 0.675], ["N", 0.9144, 0.5345, 0.5274], ["B", 0.3273, 0.8834, 0.4308], ["B", 0.6572, 0.8925, 0.1154], ["N", 0.7354, 0.5969, 0.6366], ["N", 0.5486, 0.4701, 0.9289], ["N", 0.4297, 0.4122, 0.2346], ["B", 0.0059, 0.1516, 0.7026], ["B", 0.7691, 0.1449, 0.2184], ["O", 0.475, 0.0931, 0.5472], ["O", 0.0934, 0.7873, 0.0352], ["N", 0.7378, 0.4797, 0.8096], ["N", 0.2668, 0.8991, 0.5258], ["B", 0.5963, 0.3696, 0.9797], ["B", 0.4406, 0.2005, 0.5257], ["N", 0.013, 0.9806, 0.1215], ["B", 0.867, 0.9952, 0.7478], ["N", 0.589, 0.9267, 0.4927], ["N", 0.3671, 0.8873, 0.3245], ["N", 0.6379, 0.2701, 0.6112], ["B", 0.3833, 0.9962, 0.0348], ["O", 0.0737, 0.5378, 0.0639], ["N", 0.6674, 0.9299, 0.0008], ["Si", 0.1001, 0.6719, 0.3375], ["N", 0.4746, 0.6779, 0.9367], ["B", 0.6848, 0.8886, 0.7727], ["Si", 0.1239, 0.2902, 0.2191], ["N", 0.3185, 0.5907, 0.2475], ["B", 0.6224, 0.8387, 0.5731], ["B", 0.2607, 0.6831, 0.1867], ["N", 0.1882, 0.9945, 0.2551], ["O", 0.9023, 0.1069, 0.7302], ["O", 0.0431, 0.7657, 0.4145], ["O", 0.4595, 0.9433, 0.9692], ["N", 0.2177, 0.7951, 0.8786], ["B", 0.9647, 0.3798, 0.8828], ["B", 0.9193, 0.6728, 0.2184], ["B", 0.4785, 0.1744, 0.3265], ["N", 0.8545, 0.1149, 0.2867], ["B", 0.2436, 0.8402, 0.639], ["N", 0.86, 0.7516, 0.5476], ["O", 0.0583, 0.1435, 0.9521], ["B", 0.0189, 0.3177, 0.5473], ["B", 0.135, 0.8704, 0.8198], ["N", 0.1786, 0.5843, 0.4152], ["O", 0.9943, 0.2486, 0.2315], ["N", 0.0109, 0.599, 0.2503], ["N", 0.3249, 0.7702, 0.6887], ["N", 0.4776, 0.2097, 0.2114], ["Si", 0.5956, 0.5058, 0.7987], ["N", 0.0336, 0.1154, 0.3857], ["B", 0.0238, 0.512, 0.5696], ["B", 0.0861, 0.2426, 0.0017], ["N", 0.136, 0.8724, 0.6973], ["B", 0.337, 0.3373, 0.6611], ["B", 0.5393, 0.7258, 0.841], ["B", 0.0556, 0.4691, 0.9754], ["B", 0.6434, 0.4828, 0.4344], ["O", 0.1181, 0.4253, 0.2237], ["N", 0.2851, 0.7165, 0.0717], ["N", 0.734, 0.8078, 0.1533], ["B", 0.4734, 0.324, 0.1683], ["O", 0.8712, 0.327, 0.8477], ["N", 0.3053, 0.4499, 0.4198], ["Si", 0.462, 0.8634, 0.2092], ["B", 0.83, 0.7845, 0.0814], ["B", 0.2544, 0.1611, 0.0638], ["O", 0.6916, 0.3223, 0.9306], ["B", 0.853, 0.6327, 0.5968], ["B", 0.5769, 0.2098, 0.1415], ["B", 0.2798, 0.5522, 0.3538], ["N", 0.7384, 0.4109, 0.4694], ["B", 0.6344, 0.6934, 0.437], ["N", 0.5834, 0.8454, 0.8334], ["B", 0.6188, 0.0301, 0.2687], ["O", 0.1908, 0.2361, 0.3256], ["B", 0.1865, 0.9948, 0.5098], ["B", 0.1916, 0.4703, 0.4579], ["B", 0.6925, 0.3312, 0.5408], ["B", 0.8245, 0.0082, 0.3455], ["B", 0.7756, 0.9224, 0.9409], ["N", 0.8672, 0.8591, 0.9929], ["O", 0.8946, 0.6924, 0.1085], ["N", 0.5736, 0.6427, 0.7564], ["B", 0.5387, 0.3227, 0.6535], ["N", 0.7103, 0.8574, 0.659], ["B", 0.4118, 0.6881, 0.0545], ["O", 0.9213, 0.3331, 0.4893], ["O", 0.0316, 0.2355, 0.6237], ["N", 0.0391, 0.3462, 0.9742], ["N", 0.7729, 0.9608, 0.8239], ["N", 0.5531, 0.3106, 0.0754], ["N", 0.7139, 0.977, 0.332], ["B", 0.4872, 0.5603, 0.9778], ["B", 0.8302, 0.8397, 0.6281], ["B", 0.1013, 0.9848, 0.1848], ["O", 0.3566, 0.935, 0.1401], ["B", 0.2902, 0.7666, 0.7933], ["B", 0.6339, 0.6564, 0.6477], ["Si", 0.0092, 0.8945, 0.0106], ["N", 0.4262, 0.2767, 0.6241], ["B", 0.8593, 0.4338, 0.4894], ["B", 0.9633, 0.1625, 0.2998], ["N", 0.5403, 0.0774, 0.3552], ["N", 0.4297, 0.5632, 0.081], ["N", 0.9182, 0.9101, 0.6759], ["B", 0.746, 0.7709, 0.2681], ["N", 0.669, 0.1396, 0.1752], ["B", 0.7665, 0.3769, 0.862], ["N", 0.254, 0.3971, 0.6977], ["N", 0.1048, 0.4151, 0.5322], ["O", 0.1821, 0.7389, 0.2502], ["N", 0.659, 0.7809, 0.3561], ["O", 0.5368, 0.4398, 0.4356], ["N", 0.5963, 0.7233, 0.5487], ["B", 0.5661, 0.9111, 0.9355], ["N", 0.4307, 0.2442, 0.4137], ["B", 0.2009, 0.7646, 0.9997], ["N", 0.9053, 0.9458, 0.4105], ["B", 0.0656, 0.5183, 0.1771], ["Si", 0.9101, 0.7961, 0.4233], ["N", 0.8987, 0.6103, 0.7248], ["O", 0.2238, 0.0907, 0.4596], ["N", 0.0071, 0.4938, 0.8672], ["N", 0.5726, 0.9444, 0.1898], ["N", 0.1733, 0.2369, 0.0936], ["B", 0.2894, 0.9465, 0.2412], ["B", 0.3978, 0.5201, 0.1845], ["B", 0.9969, 0.5582, 0.7641], ["B", 0.0758, 0.0683, 0.868]]}, "structure_after_r2scan": {"lattice_angstrom": [[11.965, -0.08, 0.227], [-0.08, 11.859, 0.296], [0.227, 0.296, 12.063]], "sites_fractional": [["N", 0.0698, 0.9696, 0.5261], ["N", 0.3369, 0.1108, 0.0107], ["B", 0.1527, 0.1469, 0.3741], ["N", 0.8549, 0.7344, 0.3049], ["O", 0.4783, 0.7635, 0.132], ["N", 0.0723, 0.9497, 0.883], ["B", 0.0401, 0.9108, 0.6314], ["B", 0.5397, 0.0337, 0.4779], ["B", 0.7873, 0.5495, 0.734], ["B", 0.6544, 0.8961, 0.3993], ["B", 0.1506, 0.436, 0.6532], ["O", 0.1044, 0.1201, 0.7581], ["O", 0.5204, 0.4175, 0.7262], ["O", 0.6637, 0.592, 0.4099], ["Si", 0.4254, 0.3875, 0.3907], ["B", 0.999, 0.0105, 0.4375], ["N", 0.0722, 0.5253, 0.6719], ["N", 0.9136, 0.5325, 0.5265], ["B", 0.3271, 0.8839, 0.4225], ["B", 0.66, 0.899, 0.1171], ["N", 0.733, 0.589, 0.6353], ["N", 0.5471, 0.4716, 0.9358], ["N", 0.4365, 0.4199, 0.2483], ["B", 0.0135, 0.145, 0.6974], ["B", 0.7695, 0.1521, 0.2215], ["O", 0.4808, 0.0915, 0.5581], ["O", 0.0955, 0.7817, 0.0319], ["N", 0.7311, 0.4683, 0.8067], ["N", 0.2655, 0.8971, 0.5173], ["B", 0.5929, 0.3713, 0.9875], ["B", 0.4434, 0.1989, 0.5378], ["N", 0.0154, 0.9708, 0.118], ["B", 0.8744, 0.9841, 0.7457], ["N", 0.5941, 0.9277, 0.4997], ["N", 0.3639, 0.8873, 0.315], ["N", 0.6309, 0.2755, 0.6266], ["B", 0.391, 0.0097, 0.028], ["O", 0.0487, 0.5334, 0.0592], ["N", 0.6695, 0.9257, 0.9988], ["Si", 0.0954, 0.6677, 0.3313], ["N", 0.4737, 0.6793, 0.9355], ["B", 0.69, 0.8858, 0.7723], ["Si", 0.129, 0.2979, 0.2074], ["N", 0.325, 0.5983, 0.2514], ["B", 0.6264, 0.8384, 0.5794], ["B", 0.2636, 0.6847, 0.1846], ["N", 0.1868, 0.9924, 0.2461], ["O", 0.9124, 0.0955, 0.7288], ["O", 0.0407, 0.7624, 0.4046], ["O", 0.4673, 0.9567, 0.9644], ["N", 0.2225, 0.7988, 0.8757], ["B", 0.9543, 0.3709, 0.8866], ["B", 0.9155, 0.6729, 0.2208], ["B", 0.4753, 0.1753, 0.3392], ["N", 0.8573, 0.1203, 0.2826], ["B", 0.2447, 0.8424, 0.6345], ["N", 0.861, 0.7495, 0.5469], ["O", 0.0751, 0.1421, 0.9486], ["B", 0.0166, 0.3126, 0.5397], ["B", 0.1392, 0.8731, 0.8159], ["N", 0.1741, 0.5819, 0.4099], ["O", 0.9989, 0.2571, 0.2255], ["N", 0.0065, 0.597, 0.2479], ["N", 0.3261, 0.7762, 0.6859], ["N", 0.4732, 0.214, 0.2253], ["Si", 0.5905, 0.5022, 0.8022], ["N", 0.035, 0.116, 0.3767], ["B", 0.0201, 0.5076, 0.5683], ["B", 0.0887, 0.2415, 0.9985], ["N", 0.1384, 0.8752, 0.6945], ["B", 0.3267, 0.3255, 0.6653], ["B", 0.5425, 0.7266, 0.8412], ["B", 0.0375, 0.4633, 0.9754], ["B", 0.6429, 0.4844, 0.4439], ["O", 0.1261, 0.4337, 0.2124], ["N", 0.2882, 0.7183, 0.0686], ["N", 0.7362, 0.8161, 0.159], ["B", 0.4745, 0.3312, 0.1837], ["O", 0.8631, 0.3169, 0.8525], ["N", 0.3056, 0.4541, 0.427], ["Si", 0.4629, 0.8717, 0.2008], ["B", 0.8291, 0.7869, 0.0864], ["B", 0.2632, 0.1737, 0.056], ["O", 0.6818, 0.3154, 0.9376], ["B", 0.852, 0.6276, 0.5947], ["B", 0.5739, 0.2164, 0.1548], ["B", 0.2803, 0.5555, 0.3554], ["N", 0.7372, 0.4109, 0.4747], ["B", 0.6373, 0.6962, 0.4451], ["N", 0.5869, 0.8458, 0.8355], ["B", 0.6177, 0.0359, 0.2728], ["O", 0.1943, 0.2398, 0.3114], ["B", 0.1858, 0.9907, 0.4964], ["B", 0.1894, 0.4696, 0.4581], ["B", 0.69, 0.331, 0.5514], ["B", 0.8241, 0.0105, 0.3422], ["B", 0.7786, 0.9164, 0.9389], ["N", 0.8701, 0.8587, 0.9934], ["O", 0.8865, 0.69, 0.1131], ["N", 0.5777, 0.6428, 0.7605], ["B", 0.5301, 0.3226, 0.6676], ["N", 0.7142, 0.8548, 0.6605], ["B", 0.415, 0.6933, 0.0523], ["O", 0.9177, 0.3314, 0.4894], ["O", 0.0316, 0.2244, 0.6104], ["N", 0.0258, 0.3381, 0.9782], ["N", 0.7791, 0.951, 0.8216], ["N", 0.5521, 0.3192, 0.0893], ["N", 0.713, 0.9834, 0.3327], ["B", 0.4882, 0.5626, 0.9827], ["B", 0.8328, 0.8345, 0.6273], ["B", 0.102, 0.9805, 0.1786], ["O", 0.3604, 0.9456, 0.1333], ["B", 0.296, 0.7702, 0.7915], ["B", 0.6364, 0.6535, 0.6503], ["Si", 0.0127, 0.8903, 0.0085], ["N", 0.4226, 0.2725, 0.6336], ["B", 0.8577, 0.4331, 0.4911], ["B", 0.9661, 0.167, 0.294], ["N", 0.537, 0.0767, 0.3631], ["N", 0.4363, 0.5692, 0.0881], ["N", 0.9214, 0.9012, 0.6733], ["B", 0.7473, 0.7771, 0.2728], ["N", 0.6675, 0.1502, 0.1871], ["B", 0.7586, 0.367, 0.864], ["N", 0.2382, 0.3792, 0.6958], ["N", 0.1005, 0.4113, 0.5311], ["O", 0.1802, 0.7362, 0.2426], ["N", 0.662, 0.786, 0.3629], ["O", 0.5357, 0.4423, 0.447], ["N", 0.5999, 0.7237, 0.5551], ["B", 0.5702, 0.9126, 0.9343], ["N", 0.4319, 0.2448, 0.4264], ["B", 0.2045, 0.765, 0.9968], ["N", 0.9045, 0.9459, 0.4052], ["B", 0.0586, 0.5201, 0.1716], ["Si", 0.9097, 0.7952, 0.4199], ["N", 0.8938, 0.6037, 0.7209], ["O", 0.224, 0.0883, 0.4432], ["N", 0.9955, 0.4867, 0.8665], ["N", 0.5763, 0.9524, 0.1911], ["N", 0.1776, 0.2452, 0.0835], ["B", 0.2888, 0.9485, 0.2331], ["B", 0.4051, 0.5273, 0.1939], ["B", 0.9891, 0.5497, 0.7602], ["B", 0.084, 0.0705, 0.8642]]}, "run_times": ["r²SCAN and HSE06 on the channel's crystal in our DFT code (8 atoms): 8 s on 16 vCPUs (Intel Xeon).", "melt, quench and vibrations of the glass with PET-MAD, 6 runs (146 atoms): 2,178 to 2,902 s each on 4 vCPUs (AMD EPYC).", "r²SCAN relaxation of the glass in our DFT code, 5 runs (146 atoms): 243 to 672 s each on 16 vCPUs (Intel Xeon).", "levels of the glass in our DFT code, once with HSE06 and twice with dielectric-dependent PBE0, 5 runs (146 atoms): 299 to 509 s each on 16 vCPUs (Intel Xeon).", "r²SCAN relaxation of the glass in our DFT code, with no result: 959 s on 16 vCPUs (Intel Xeon).", "melt and quench of the insulator on the channel with PET-MAD, 10 runs (323 atoms): 762 to 2,171 s each on 16 vCPUs (AMD EPYC, Intel Xeon).", "r²SCAN relaxation of the stack in our DFT code, 10 runs (419 atoms): 166 to 948 s each on 16 vCPUs (Intel Xeon)."]}